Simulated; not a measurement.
{"formula": "C12H14AgN7O3", "space_group": "C2/c", "property": "refractive index and optical absorption", "method": {"name": "r²SCAN+rVV10 by independent particles, moved to HSE06's gap, without excitons, local fields, phonons or spin–orbit coupling", "program": "dft", "known_error": "In our tests on 54 crystals with direct gaps over 1.2 eV, it missed the refractive index measured below the gap by 3% on average, while Abbe numbers were about a quarter too high, and absorption near the edge was often only half the measured."}, "notes": ["Local fields would lower the index and the absorption most for light polarised perpendicular to its chains.", "The onsets share the error of HSE06's gap. In our tests on 80 compounds of Cu or Ag, HSE06 missed the measured gap by 0.35 eV on average, and was usually too narrow.", "Coordinates of k are in the reciprocal axes of the conventional cell.", "The remaining notes are on the crystal's structure and ground state.", "r²SCAN+rVV10 puts Cu's and Ag's filled d levels too high, so such a compound's gap is typically 0.6 to 1.1 eV too narrow, and can close."], "values": {"refractive_index_at_long_wavelengths": 1.82, "electronic_permittivity": 3.33, "refractive_index_at_589_nm": 1.89, "refractive_index_at_589_nm_by_polarisation": {"at 43° from a": 1.66, "at 24° from c": 1.9, "along b": 2.06}, "birefringence_at_long_wavelengths": 0.342, "birefringence_at_589_nm": 0.401, "abbe_number": 16, "onset_of_direct_absorption_at_1_per_μm_eV": 3.29, "onset_above_band_gap_eV": 0.1, "onset_of_direct_absorption_at_10_per_μm_eV": 3.84, "direct_absorption_at_589_nm_per_μm": 0, "efficiency_of_an_ideal_solar_cell_0.5_μm_thick_by_direct_absorption_percent": 2.3}, "structure": {"cell": {"a": 12.222, "b": 10.738, "c": 10.749, "beta": 108.69}, "sites": [["Ag", "4e", 0, 0.2023, 0.25], ["C", "8f", 0.0923, 0.2268, 0.0132], ["C", "8f", 0.1295, 0.0335, 0.1097], ["C", "8f", 0.1352, 0.1854, 0.9157], ["C", "8f", 0.1698, 0.0081, 0.5077], ["C", "8f", 0.2019, 0.2175, 0.6019], ["C", "8f", 0.2005, 0.3495, 0.5518], ["O", "4e", 0, 0.6049, 0.25], ["O", "8f", 0.0699, 0.4296, 0.208], ["N", "4e", 0, 0.489, 0.25], ["N", "8f", 0.0904, 0.1493, 0.1103], ["N", "8f", 0.1734, 0.0703, 0.9119], ["N", "8f", 0.204, 0.1288, 0.5], ["H", "8f", 0.0629, 0.3214, 0.0163], ["H", "8f", 0.1324, 0.024, 0.6935], ["H", "8f", 0.1383, 0.2491, 0.8386], ["H", "8f", 0.1228, 0.2046, 0.6266], ["H", "8f", 0.1186, 0.3656, 0.4723], ["H", "8f", 0.2052, 0.4155, 0.6301], ["H", "8f", 0.2238, 0.2976, 0.3094]], "relaxed_in": "r²SCAN+rVV10", "starting_structure": "a measured one from the Crystallography Open Database"}, "ground_state": {"method": "r²SCAN+rVV10", "program": "dft", "energy_above_hull_meV_per_atom": 342, "magnetic_order": "none"}, "notes_on_the_results": {"notes": ["Every transition is moved up by 0.98 eV, which makes the least direct gap 3.24 eV, as in HSE06. The band gap in HSE06 is 3.18 eV, and without phonons nothing is absorbed between the two.", "The transition across r²SCAN+rVV10's least direct gap, at the zone-boundary point k = (1, 0, 0), is weak: its Kane energy 2|p|²/m is 0.04 eV, as a mean over polarisations. The first transition at that point whose mean Kane energy is 1 eV or more lies 1.95 eV higher.", "Some polarisation reaches 1 per μm at 3.25 eV, and at 3.44 eV all of them do, a spread of 0.19 eV. The first polarisation lies nearly perpendicular to the bc plane and the last at 8° from c, 77° apart.", "Up to 10 eV, the mean ε₂, smoothed by 0.1 eV, has peaks of 1.9 at 4.2 eV, 3.5 at 5.3 eV, 2.7 at 6.6 eV and 2.7 at 7.6 eV.", "Sunlight (AM1.5G) offers 1.1 mA/cm² above the band gap of 3.18 eV, of which a film 500 nm thick on a mirror, with no reflection at its front, absorbs 0.9 by direct transitions. With only the radiative loss of a perfect absorber with that gap, a film's efficiency would be 2.3%."]}, "run_times": {"this_property": ["HSE06 single point with band energies (74 atoms, 18 k-points, bands at 4 k-points): 39 s on 32 vCPUs (AMD EPYC).", "r²SCAN+rVV10 single point with independent-particle optics (74 atoms, 32 k-points, 16-point k-mesh for the optics, 303 bands, k·p interpolation between the k-points): 57 s on 16 vCPUs (AMD EPYC).", "r²SCAN+rVV10 single point with independent-particle optics (74 atoms, 32 k-points, 1 k-point for the optics, 94 empty bands): 34 s on 16 vCPUs (AMD EPYC).", "Together these used 45 vCPU-minutes."]}}